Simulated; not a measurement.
{"formula": "La2YAs3", "space_group": "I4/mmm", "property": "orbital make-up of the electronic states", "method": {"name": "r²SCAN+rVV10, with Löwdin's projections of the states", "program": "our DFT code", "known_error": "In our tests on 61 crystals, our DFT code and VASP agreed within 0.05 eV on a centre and 1 point on a share nine times in ten, but another choice of orbitals often changes a share by 10 to 60% of itself, and typically moves a centre by 0.1 eV, or by 0.3 for an early metal's d and 0.7 for a metal's p."}, "notes": ["Our DFT code projects the states on free atoms' orbitals, made orthogonal by Löwdin's method, and our own script averages over energy, so counts and shares are approximate.", "A shell's centre is the mean energy of the middle 80% of its filled states, over all its element's atoms, and its marks are the means around their 10% and 90% points. Its count includes its share of the bonds, so a formally empty shell has one too.", "Energies are from the Fermi level, and states are counted down to −12 eV, or −17 for La 5d, Y 4d, As 4s and As 4p. A shell may have gaps between its marks, so its centre is a mean and needn't be a level. Weight in a distant band can pull a mark far out, and the centre too.", "Densities of states are of both spins, and are converged to about 5%, except beside narrow peaks and in dips. Those at the Fermi level are averaged over about 0.1 eV, so beside a steep edge they take in its tail.", "The rest of the states lies in shells that aren't named, such as most elements' outer s, or in no orbital, as between the atoms. Most metals' empty p shells aren't projected on, so their neighbours' counts and shares take in part of that weight.", "The d shells of La and Y are wide enough to take in part of the neighbours' states, so their weight in the filled states and at the Fermi level can be too high.", "The f shell of La is empty in the free atom, so its count is mixed in from other states, and its weight in the filled states and at the Fermi level depends much on the projection."], "caution": "The crystal's structure or ground state is in some doubt; see the notes after the results.", "structure": {"cell": {"a": 4.293, "c": 18.144}, "sites": [["La", "4e", 0, 0, 0.3347], ["Y", "2a", 0, 0, 0], ["As", "2b", 0, 0, 0.5], ["As", "4e", 0, 0, 0.1627]], "relaxed_in": "r²SCAN+rVV10", "starting_structure": "a calculated one from the Alexandria database"}, "values": {"filled_shells": {"La 5d": {"electrons_per_atom": 2.0, "centre_eV": null, "lower_mark_eV": null, "upper_mark_eV": -1.0}, "La 4f": {"electrons_per_atom": 0.2, "centre_eV": -1.29, "lower_mark_eV": -4.4, "upper_mark_eV": -0.5}, "Y 4d": {"electrons_per_atom": 1.8, "centre_eV": null, "lower_mark_eV": null, "upper_mark_eV": -1.0}, "As 4s": {"electrons_per_atom": 1.6, "centre_eV": -9.75, "lower_mark_eV": -10.5, "upper_mark_eV": -9.4}, "As 4p": {"electrons_per_atom": 4.0, "centre_eV": -1.78, "lower_mark_eV": -3.0, "upper_mark_eV": -0.9}}, "states_at_the_fermi_level_per_eV_per_atom": 0.044, "mean_states_per_eV_per_atom_in_ranges_from_the_fermi_level": {"−1.5 to 0 eV": 0.72, "−0.3 to 0 eV": 0.066, "0 to 0.3 eV": 0.045, "0 to 1.5 eV": 0.2}, "shares_at_the_fermi_level_percent": {"As 4p": 50, "La 5d": 29, "Y 4d": 11, "La 4f": 9, "the rest": 2}, "states_at_the_fermi_level_per_eV_per_atom_of_its_element": {"La 5d": 0.038, "La 4f": 0.012, "Y 4d": 0.029, "As 4s": 0.0, "As 4p": 0.044}}, "ground_state": {"method": "r²SCAN+rVV10", "program": "our DFT code", "energy_above_hull_meV_per_atom": 32, "magnetic_order": "none"}, "notes_on_the_results": {"notes": ["Part of La 5d lies far down, among the s bands, which pull its lower mark down to −8.9 eV, and can pull its centre too, which comes out at −2.47 eV, so neither is given as a value.", "Part of Y 4d lies far down, among the s bands, which pull its lower mark down to −8.4 eV, and can pull its centre too, which comes out at −2.28 eV, so neither is given as a value.", "Within 1.5 eV of the Fermi level the density of states, per eV and atom and averaged over about 0.1 eV, is highest (1.60) at −1.35 eV. It stays above half of that from −2.08 to −0.83 eV, which reaches beyond those 1.5 eV. Within 1.5 eV of the Fermi level it is lowest (0.030) at +0.05 eV.", "The remaining notes are on the crystal's structure and ground state.", "Another structure of this formula, one from OQMD in space group P-3m1, lies 20 meV per atom below the crystal.", "The ground state's bands, in r²SCAN+rVV10, touch or overlap only slightly, and that functional can close a real gap."]}, "run_times": {"this_property": ["Our DFT code, r²SCAN+rVV10 single point with density of states (6 atoms, 9×9×9 k-mesh, 16×16×16 k-mesh for the density of states): 37 s on 16 vCPUs (Intel Xeon)."]}}